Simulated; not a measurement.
{"formula": "CsNa2Cd2Cl7", "space_group": "I4/mmm", "property": "relaxed structure and formation energy", "method": {"name": "r²SCAN+rVV10", "program": "dft"}, "notes": ["A learned potential took the relaxation's first steps, and DFT finished it. No distortion of lower symmetry was looked for, except any that an order of spins or orbitals brings, so the crystal may be unstable against one.", "The hull is built from a list of measured and predicted phases of these elements, in the same method. Most of those were relaxed by a learned potential and then loosely by DFT, which in a few left the potential's cell as it was.", "A label such as Cl1 counts that element's sites, in the structure's order.", "The formation energy is relative to bcc Cs, bcc Na, hcp Cd and Cl₂ molecules.", "Our list of phases has no other structure of this formula, so none was compared.", "The gap of a halide in r²SCAN+rVV10 is typically 25 to 35% too narrow, by our tests."], "structure": {"cell": {"a": 5.35, "c": 21.428}, "sites": [["Cs", "2a", 0, 0, 0], ["Na", "4d", 0, 0.5, 0.25], ["Cd", "4e", 0, 0, 0.3806], ["Cl", "2b", 0, 0, 0.5], ["Cl", "4e", 0, 0, 0.2603], ["Cl", "8g", 0, 0.5, 0.1195]], "relaxed_in": "r²SCAN+rVV10", "before_relaxation": {"source": "a calculated one from the Alexandria database", "space_group": "I4/mmm", "cell": {"a": 5.457, "c": 22.105}, "sites": [["Cs", "2a", 0, 0, 0], ["Na", "4d", 0, 0.5, 0.25], ["Cd", "4e", 0, 0, 0.3824], ["Cl", "2b", 0, 0, 0.5], ["Cl", "4e", 0, 0, 0.2647], ["Cl", "8g", 0, 0.5, 0.1196]]}}, "values": {"formation_energy_eV_per_atom": -1.832, "energy_above_hull_meV_per_atom": 18, "cohesive_energy_eV_per_atom": 3.07, "band_gap_eV": 3.12, "gap_is_direct": false, "least_direct_gap_eV": 3.48, "density_g_per_cm3": 3.53, "volume_Å3_per_atom": 25.55, "magnetic_order": "none", "dimensions_of_bonding": 3, "is_polar": false, "nearest_neighbours_Å": {"Cd–Cl": 2.56, "Na–Cl": 2.68, "Cs–Cl": 3.7}, "neighbours": {"Cs": "12 Cl (8 at 3.70 and 4 at 3.78 Å) [CsCl₁₂ cuboctahedron]", "Na": "6 Cl (4 at 2.68 and 2 at 2.80 Å) [NaCl₆ octahedron, angles 85 to 95°]", "Cd": "6 Cl (1 at 2.56, 1 at 2.58 and 4 at 2.67 Å) [CdCl₆ octahedron]", "Cl1": "2 Cd at 2.56 Å (180° apart) and 4 Cs at 3.78 Å", "Cl2": "1 Cd at 2.58 Å and 4 Na at 2.68 Å", "Cl3": "2 Cd at 2.67 Å, 1 Na at 2.80 Å and 2 Cs at 3.70 Å"}, "shortest_distances_of_other_pairs_Å": {"Na–Na": 3.78, "Na–Cd": 3.87}, "lowest_mixture_of_other_formulas": [{"formula": "CsCdCl3", "space_group": "P6_3/mmc", "share_of_atoms": 0.417, "formation_energy_eV_per_atom": -1.864, "structure_is_from": "the Materials Project"}, {"formula": "Na6CdCl8", "space_group": "Fm-3m", "share_of_atoms": 0.417, "formation_energy_eV_per_atom": -2.006, "structure_is_from": "the Materials Project"}, {"formula": "CdCl2", "space_group": "R-3m", "share_of_atoms": 0.167, "formation_energy_eV_per_atom": -1.429, "structure_is_from": "the Materials Project"}], "energy_above_that_mixture_meV_per_atom": 18}, "notes_on_the_results": {"notes": ["Through its 6 Cl, Na shares edges with 4 Na and 4 Cd, and corners with 4 Na (Na–Cl–Na 171°). Through its 6 Cl, Cd shares edges with 4 Na, and corners with 5 Cd (Cd–Cl–Cd 180°). That count leaves out Cs.", "No moments survive from a start with parallel spins.", "The band gap is indirect, from the zone-boundary point k = (0.5, 0.5, 0) to Γ. The least direct gap lies at Γ. Here k is in the reciprocal axes of the conventional cell."], "on_the_method": {"known_error": "On compounds with a large volume per atom in our tests, it missed measured formation enthalpies by 0.06 eV per atom and volumes by 1.7% on average. Its competing phases and elements may have used any of our builds. Put on one zero, their energies agreed within 0.13 meV per atom in nine of ten, but about one magnetic run in fifty ended in another state."}}, "run_times": {"relaxation_and_ground_state": ["The learned potential PET-MAD, first guess at the structure, which DFT may not use (12 atoms): 10 s on 4 vCPUs (AMD EPYC).", "r²SCAN+rVV10 single point, 2 runs (12 atoms): 11 s (36 k-points, spin-polarised) and 15 s (147 k-points) on 4 vCPUs (Intel Xeon).", "r²SCAN+rVV10 relaxation (12 atoms, 36 k-points, 5 steps): 20 s on 4 vCPUs (Intel Xeon).", "r²SCAN+rVV10 single point with band energies (12 atoms, 36 k-points, bands at 50 k-points): 8 s on 16 vCPUs (Intel Xeon).", "r²SCAN+rVV10 single point with band energies (12 atoms, 36 k-points, bands at 27 k-points): 17 s on 4 vCPUs (Intel Xeon).", "Together these used 7.0 vCPU-minutes."]}}